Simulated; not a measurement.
{"formula": "MgF2", "space_group": "Pbcn", "property": "electronic permittivity and Born charges", "method": {"name": "HSE06 perturbation theory, with the ions held, on the structure from r²SCAN", "program": "dft", "known_error": "In our tests of HSE06 on 19 crystals without moments, the electronic permittivity was typically 2% from the measured one, and at worst 35% too low."}, "notes": ["The indices and the reflectance, at normal incidence, hold well below the gap and above the vibrations, and the polarisability is by Clausius and Mossotti's relation. A single permittivity is a mean over directions, and the single index and the reflectance follow from the mean electronic permittivity. The principal indices are listed lowest first, and the birefringence is their spread.", "Tensors have x along a and y in the plane of a and b, and a Born tensor is that of the atom at its site's listed position, with a row for each direction of the field.", "The structure's stability wasn't tested in HSE06.", "The remaining notes are on the crystal's structure and ground state.", "The gap of a halide in r²SCAN is typically 25 to 35% too narrow, by our tests."], "structure": {"cell": {"a": 4.582, "b": 5.554, "c": 5.045}, "sites": [["Mg", "4c", 0, 0.1565, 0.25], ["F", "8d", 0.2297, 0.1151, 0.5822]], "relaxed_in": "r²SCAN", "starting_structure": "a calculated one from the Materials Cloud three-dimensional crystals database, as copied in the data set Massive Atomic Diversity"}, "values": {"electronic_permittivity": 1.93, "refractive_index": 1.39, "principal_refractive_indices": [1.386, 1.39, 1.395], "birefringence": 0.009, "reflectance_below_the_gap": 0.027, "electronic_polarisability_Å3_per_formula_unit": 1.82, "electronic_permittivity_tensor": [[1.92, 0, 0], [0, 1.93, 0], [0, 0, 1.95]], "born_charges_e": [{"site": "Mg", "mean": 2.03, "tensor": [[1.99, 0, -0.03], [0, 2.03, 0], [-0.01, 0, 2.06]]}, {"site": "F", "mean": -1.01, "tensor": [[-1.0, -0.17, -0.1], [-0.17, -1.02, 0.01], [-0.1, 0.02, -1.03]]}]}, "measured": ["Measured on MgF2 (rutile, P42/mnm): electronic permittivity 1.9.", "Measured on MgF2 (rutile, P42/mnm): electronic permittivity 1.91.", "Measured on MgF2 (P42/mnm): refractive index 1.38 (approximate).", "Measured on MgF2 (P42/mnm): refractive index 1.38 (at 500 nm).", "Measured on MgF2 (P42/mnm): refractive index 1.385 (at 546 nm).", "Measured on MgF2 (P42/mnm): size of the birefringence 0.012 (single crystal, green light, optically positive).", "Measured on MgF2 (P42/mnm): size of the birefringence 0.012 (single crystal, at 589.3 nm)."], "ground_state": {"method": "r²SCAN", "program": "dft", "energy_above_hull_meV_per_atom": 7, "magnetic_order": "none"}, "notes_on_the_results": {"notes": ["The remaining notes are on the crystal's structure and ground state.", "The crystal lies 7 meV per atom above another structure of this formula, one from the Materials Project in space group P4_2/mnm."]}, "run_times": {"this_property": ["HSE06 single point (12 atoms, 24 k-points): 8 s on 16 vCPUs (AMD EPYC).", "HSE06 DFPT permittivity and Born charges with their ground state (12 atoms, 24 k-points): 77 s on 16 vCPUs (AMD EPYC).", "Together these used 23 vCPU-minutes."]}}